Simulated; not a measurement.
{"formula": "CuS", "space_group": "Cmcm", "property": "surface energy and work function", "of": {"face": "(0 0 1)", "terminations": ["CuS, with Cu at 2.33 Å beneath it as cut", "Cu, with S at 0.70 Å beneath it as cut"]}, "method": {"name": "r²SCAN on a slab", "program": "dft", "known_error": "In our r²SCAN tests, work functions were 0.2 eV too low on average and up to 0.7 (37 faces of 16 crystals), and five elements' mean surface energies within 21% of measurement; compounds' are untested."}, "notes": ["The surface stress is rough: in our test on one face of a metal, it went from 0.8 to 1.9 N/m with the mesh and the thickness.", "The cut breaks 8.1 Cu–S (2.34 Å) bonds per nm², for the two new faces together.", "The slab's two sides differ, so its energy and stress are their means, and any pair of numbers is in the order of the terminations.", "The slab is bare and stoichiometric. A learned potential (PET-OMat) chose its cut and starting positions, from which r²SCAN relaxed it, with its middle held. A reconstruction may have been missed, and no other thickness was tried.", "The remaining notes are on the crystal's structure and ground state.", "A real form can lie above another if it is made at high pressure or temperature. DFT can also misrank two forms, as r²SCAN puts rutile above anatase, and hcp Co above bcc."], "caution": "The crystal's structure or ground state is in some doubt; see the notes after the results.", "values": {"mean_surface_energy_J_per_m2": 0.46, "work_function_eV": [5.62, 3.73], "mean_tensile_surface_stress_averaged_over_directions_N_per_m": -0.3, "outer_atoms_move_out_from_slab_middle_A": [{"Cu": -0.01, "S": 0.02}, {"Cu": -0.43}]}, "structure": {"cell": {"a": 3.76, "b": 6.549, "c": 16.327}, "sites": [["Cu", "4c", 0, 0.1372, 0.25], ["Cu", "8f", 0, 0.1627, 0.6072], ["S", "4c", 0, 0.8055, 0.25], ["S", "8f", 0, 0.4967, 0.5644]], "relaxed_in": "r²SCAN", "starting_structure": "a measured one from the Crystallography Open Database", "slab": {"atoms": 12, "thickness_A": 16.3, "surface_cell": {"a": 3.76, "b": 3.78, "gamma": 60.1}}}, "ground_state": {"method": "r²SCAN", "program": "dft", "energy_above_hull_meV_per_atom": 8, "magnetic_order": "none"}, "notes_on_the_results": {"notes": ["The remaining notes are on the crystal's structure and ground state.", "The crystal lies 8 meV per atom above another structure of this formula, one from our own calculations in space group R-3m."]}, "run_times": {"this_property": ["The learned potential PET-OMat, first guess at the structure, which DFT may not use (12 atoms): 10 s on 4 vCPUs (Intel Xeon).", "The learned potential PET-OMat, screening and relaxations of candidate slabs, 3 runs (at most 112 atoms): from 36 s (1 face) to 6.8 min (14 faces) on 16 vCPUs (Intel Xeon), summing to 9.0 min.", "r²SCAN relaxation in a fixed cell, 3 runs (cell with vacuum, 5 steps): from 19 s (12 atoms, 100 k-points) to 2.2 min (48 atoms, 30 k-points) on 16 vCPUs (AMD EPYC), summing to 4.1 min.", "r²SCAN single point, 6 runs: from 18 s (12 atoms, 900 k-points) to 3.1 min (48 atoms, 60 k-points, cell with vacuum) on 16 vCPUs (AMD EPYC), summing to 8.0 min.", "Together these used 5.6 vCPU-hours.", "These runs were for 3 cuts of its faces together."]}}